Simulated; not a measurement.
{"property": "the formation energy and dipole of a step, from a vicinal face", "crystal": "bcc Mo", "terrace": "(211)", "step": "the step along [0-11] (that of faces tilted towards (100))", "vicinal_face": "(411)", "PBEsol_sizes_ang": {"terraces' width": 4.51, "step's period": 4.42, "step's height": 1.28}, "series": ["The step along [0-11] (that of faces tilted towards (100)) on Mo(211), by the terraces' width", "The step along [0-11] (that of faces tilted towards (100)) between (211) terraces, on the (411) faces of bcc crystals, by the crystal"], "method": "Plane-wave PAW DFT in VASP 6.6.1, in r²SCAN+rVV10, PBEsol, RPBE and LDA, with the dataset Mo_pv (made for PBE), a cutoff of 400 eV and 0.3 eV of first-order Methfessel–Paxton smearing, from which the energies are extrapolated to none. In rVV10, b is 11.95. PBEsol relaxed the atoms, keeping their symmetry, until no force passed 0.005 eV/Å, with rough real-space projectors and 33 k-points in the whole zone. Each method's energy is a single point on that structure, stretched to the method's own bulk lattice, on 192 k-points in PBEsol and as dense a mesh in the others. Each slab's energy includes a small correction for the truncation of its Ewald sum. The runs have no spin. There is no spin–orbit, zero-point or thermal term. No reconstruction was tried, though some real faces and edges have one.", "definitions": "A vicinal face is a regular staircase of terraces and steps, each one layer high. The step's energy is the face's energy less that of its terraces, for each period or length of step, so it includes the steps' interaction at this spacing. The terraces' part is read from a straight line through the energies of relaxed flat slabs of 6 to 20 layers, whose single points have 910 k-points, at as many Mo atoms for the area projected on the terrace. That fit, and the mean that gives the terrace's work function, weight the thicker slabs more. No rotation maps this terrace onto itself, so of two steps that descend opposite ways along its mirror line, only the sum of the energies is free of convention. Each one's own depends on our counting the terraces' area by perpendicular projection. The dipole is the fall in the work function from the flat terrace's, times the face's area for each period of step and the vacuum's permittivity, and is positive with its positive end outward. Each slab was cut from the bulk crystal with a centre of inversion, so that its two faces are alike, and no atom is held. Lengths are in Å, and atoms are listed from the outermost in. Neighbours are those within 3.25 Å as cut. An atom's move and the mean change in its distances to them are from the slab as cut. Its d centre is the mean energy of its filled d states, relative to the Fermi level.", "known_errors": "This method missed our check against 13 measured step energies, some of which are free energies at high temperature. r²SCAN+rVV10's median error was 17% (PBEsol 11%, LDA 14%, RPBE 41%), within our mark of 20%, but only 61% of clearly different pairs came in the right order, where we asked for 80%. Its eight values on Cu, Ag, Pt and Pb were all within 20%, and two on TiN(100) within 31%. On Nb(110) it was five times the measured value, whose surface probably held oxygen. Its dipoles were 28% under the measured one on Cu(111), and 76% under on Pt(111). In PBEsol tests, steps' energies on Cu(111), Cu(100), Ru(0001), Mo(110) and Ir(111) stayed within ±1.5% in slabs 16 to 24 Å thick. Al's were up to 17% higher at 18 Å than at 24 Å with a denser k-mesh and wider smearing, and their dipoles were up to 3.5 times as large, or of the other sign. From 24 to 36 Å, four of Al's then stayed within ±3%, though their dipoles still moved by 10 to 28%. One on Ir(110) varied by ±9% from 18 to 30 Å, one on Pb(100) by ±10% from 18 to 24 Å, and one on Pb(111) by ±13% from 18 to 36 Å. On wide terraces of Cu and Ag, a k-mesh 1.7 times as dense each way moved them by 1 to 3%. Relaxing in each method moved those on Cu, Ru, Mo and TiN(100) by at most 0.5%. None of 13 steps found a lower structure when shaken in a cell twice as long.", "step_energy_meV_per_period": {"r²SCAN+rVV10": 435, "PBEsol": 410, "RPBE": 363, "LDA": 420}, "step_energy_meV_per_ang": {"r²SCAN+rVV10": 97.7, "PBEsol": 92.6, "RPBE": 80.9, "LDA": 95.5}, "agreement": "The methods agree on its sign, and their range is 18% of their mean.", "changes_in_PBEsol's_energy_per_period_in_numerical_checks": {"a slab about 13 Å thick in place of 18": "+32 meV (8%)", "a k-mesh about 1.25 times as coarse each way": "+0 meV (0%)", "the two flat slabs of the nearest thicknesses in place of the line through all": "-2 meV (0%)"}, "trial_with_spin": "In r²SCAN+rVV10, on the relaxation's k-mesh and begun with 1 μB on each transition-metal atom, the thinner slab kept no moment over 0.05 μB.", "vicinal_face's_surface_energy_J_per_m2": {"r²SCAN+rVV10": 3.691, "PBEsol": 3.475, "RPBE": 2.916, "LDA": 3.581}, "vicinal_face's_work_function_eV": {"r²SCAN+rVV10": 3.91, "PBEsol": 3.91, "RPBE": 3.64, "LDA": 4.13}, "step_dipole_debye_per_period": {"r²SCAN+rVV10": 0.156, "PBEsol": 0.145, "RPBE": 0.154, "LDA": 0.138}, "change_in_PBEsol's_dipole_on_the_thinner_slab": "+0.007 debye (5%)", "in_PBEsol": {"missing_neighbours_per_period_beyond_the_terraces'": 0.67, "estimate_from_the_terrace's_energy_and_square_roots_of_neighbour_counts_meV_per_period": 215, "fall_in_the_step's_energy_by_relaxation_meV_per_period": 57, "slab": {"face": "(411)", "atoms": {"Mo": 23}, "thickness_in_the_terrace's_layers": 13.8, "cell_ang": [[4.424, 0.0, 0.0], [2.212, 4.692, 0.0], [0.0, 0.0, 28.2]], "upper_face's_atoms_that_lack_neighbours": ["Mo at 4.42 0.46 22.01; 7 neighbours; moved by +0.00 -0.06 -0.20; bonds -3.3%; d centre -2.07 eV", "Mo at 2.21 2.70 21.38; 10 neighbours; moved by +0.00 +0.09 -0.10; bonds -1.5%; d centre -2.25 eV", "Mo at 2.21 0.01 20.76; 12 neighbours; moved by +0.00 +0.01 +0.02; bonds -0.9%; d centre -2.59 eV", "Mo at 4.42 2.09 20.06; 13 neighbours; moved by +0.00 +0.00 +0.06; bonds -0.3%; d centre -2.83 eV"]}}, "terrace's_surface_energy_J_per_m2": {"r²SCAN+rVV10": 3.491, "PBEsol": 3.283, "RPBE": 2.747, "LDA": 3.381}, "terrace's_work_function_eV": {"r²SCAN+rVV10": 4.19, "PBEsol": 4.18, "RPBE": 3.92, "LDA": 4.39}, "bulk_lattices_ang": {"r²SCAN+rVV10": {"a": 3.149}, "PBEsol": {"a": 3.128}, "RPBE": {"a": 3.174}, "LDA": {"a": 3.113}}, "run_times": ["r²SCAN+rVV10 fit of a bulk lattice, in VASP (1 atoms): 108 s on 16 vCPUs (AMD EPYC).", "PBEsol fit of a bulk lattice, in VASP (1 atoms): 34 s on 16 vCPUs (AMD EPYC).", "RPBE fit of a bulk lattice, in VASP (1 atoms): 27 s on 16 vCPUs (Intel Xeon).", "LDA fit of a bulk lattice, in VASP (1 atoms): 26 s on 16 vCPUs (Intel Xeon).", "PBEsol relaxation of a slab, in VASP, 17 runs (6 to 23 atoms): 199 to 5,462 s each on 16 vCPUs (AMD EPYC, Intel Xeon).", "r²SCAN+rVV10 single point of a slab, in VASP, 17 runs (6 to 23 atoms): 560 to 6,709 s each on 16 vCPUs (AMD EPYC).", "PBEsol single point of a slab, in VASP, 21 runs (6 to 23 atoms): 242 to 5,190 s each on 16 vCPUs (AMD EPYC).", "RPBE single point of a slab, in VASP, 17 runs (6 to 23 atoms): 222 to 4,113 s each on 16 vCPUs (AMD EPYC).", "LDA single point of a slab, in VASP, 19 runs (6 to 23 atoms): 207 to 3,438 s each on 16 vCPUs (AMD EPYC, Intel Xeon)."]}